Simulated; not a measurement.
{"formula": "V3Pd2", "space_group": "I4/mmm", "property": "magnetocrystalline anisotropy and orbital moments", "method": {"name": "r²SCAN with spin–orbit coupling, in the projected form, by second variation, summed by tetrahedra", "program": "dft", "known_error": "On 20 ferromagnetic metals in our tests, given their measured structures and orders, it had the measured easy direction for 16 and the anisotropy constant within a factor of two for 10, but another order can reverse its sign. r²SCAN has no unique form for spins that can tilt. On 60 random magnets with small cells, in the DFT code but with smearing, older PAW data and coarser k-meshes, the spin–orbit part in its multicollinear form, which we trust less, differed from the projected form's by a median of 21%, and had the other sign for 6. In the projected form, second variation came within 10% of self-consistent runs for 56 of the 58 of those that had both."}, "notes": ["The anisotropy is for 0 K, and includes the dipolar energy. We haven't tested the orbital moments against measurements.", "The remaining notes are on the crystal's structure and ground state.", "r²SCAN can give a metal moments that are too large, or that the real one lacks, and can choose the wrong order."], "values": {"anisotropy_constant_MJ_per_m3": 0.22, "anisotropy_energy_meV_per_magnetic_atom": 0.048, "easy_axis": "[1 −1 0]", "hard_axis": "c", "direction_is_clear_of_the_k_point_error": true, "orbital_moments_μB": {"spins along [1 −1 0]": {"V2": -0.002}, "spins along [110]": {"V2": -0.004}}}, "structure": {"cell": {"a": 2.995, "c": 15.686}, "sites": [["V", "2a", 0, 0, 0], ["V", "4e", 0, 0, 0.4084], ["Pd", "4e", 0, 0, 0.1895]], "relaxed_in": "r²SCAN", "starting_structure": "a calculated one from the Open Quantum Materials Database"}, "ground_state": {"method": "r²SCAN", "program": "dft", "energy_above_hull_meV_per_atom": 0, "magnetic_order": "antiferromagnetic"}, "notes_on_the_results": {"notes": ["In the calculated order, spins are opposed in all of the V2–V2 pairs at 2.87 Å and in all at 2.99 Å. An element's sites are numbered as they come in the structure. The real crystal's pattern can be another.", "Spin–orbit coupling is added to the collinear state by second variation. In r²SCAN the spin moments within atomic spheres are V2 ±1.15 μB.", "The easiest direction is [1 −1 0]. Spins along [110] cost 0.048 meV per magnetic atom more, and along c, the hardest, 0.090. The barrier between the first two is K = 0.219 MJ/m³, to within about 0.026 from the k-points and how they are summed. The order has less symmetry than the crystal, and this is for the domain whose spins are reversed by the shortest step along [1 −1 1] and kept by that along [111].", "In meV per magnetic atom, the energy along [110] less that along [1 −1 0] is made of +0.0389 from spin–orbit coupling in second variation with smearing, +0.0083 from removing the smearing and +0.0008 from the dipolar fields between the atoms (without a sample's shape). Half the change in each element's spin–orbit energy is V −0.0114, Pd +0.0516. That splits what two elements cause together equally between them, and would add up to the first part if second order were exact.", "Orbital moments are means over a site's atoms, projected on orthogonalised (Löwdin) atomic orbitals, in second variation, and positive where parallel to the atom's spin.", "The dipolar part is summed over the spin density of the run without spin–orbit coupling. It leaves out each atom's field on itself, taking an atom to be all the points that lie nearest to it.", "In its projected form, r²SCAN sees the spin density only along the direction that is being tested, so a tilt of the spins away from that direction has no exchange field.", "The finest k-mesh has 2,592 points. The directions' energies are summed on it by tetrahedra, which have no smearing but converge more slowly with the k-mesh. The density, the spin and orbital moments and the elements' shares have a Gaussian smearing of 0.1 eV. The PAW data and the cutoff, of 429 eV, are the defaults of the DFT code."]}, "run_times": {"this_property": ["r²SCAN single point (10 atoms, 324 k-points, spin-polarised): 64 s on 4 vCPUs (Intel Xeon).", "NumPy and SciPy, dipolar sum over the spin density: 8 s on 4 vCPUs (Intel Xeon).", "r²SCAN single point with force-theorem magnetic anisotropy, continued from the converged state (10 atoms, 324 k-points, 2,592-point k-mesh for the non-self-consistent bands, spin-polarised): 8.9 min on 4 vCPUs (Intel Xeon).", "Together these used 40 vCPU-minutes."]}}